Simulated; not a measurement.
{"formula": "K2Cd(CN)4", "space_group": "Fd-3m", "property": "relaxed structure and ground state", "method": {"name": "revPBE", "program": "dft", "in_general": "The crystal is relaxed with density functional theory in a plane-wave PAW code, using revPBE, a GGA functional, with spin. DFT starts from a learned potential's guess (PET-MAD or PET-OMat) where that lies near the starting structure, and from the starting structure too where the guess goes far. A few collinear magnetic orders are tried wherever a moment survives, and the relaxation keeps the starting symmetry unless such an order lowers it. All this is at 0 K, for perfectly ordered crystals, without zero-point energy, spin–orbit coupling, a Hubbard U or long-range dispersion forces."}, "structure": {"origin_choice": 2, "cell": {"a": 13.356}, "sites": [["K", "16c", 0, 0, 0], ["Cd", "8b", 0.375, 0.375, 0.375], ["C", "32e", 0.2779, 0.2779, 0.2779], ["N", "32e", 0.2272, 0.2272, 0.2272]], "relaxed_in": "revPBE", "starting_structure": "a calculated one from the Materials Project", "before_relaxation": {"space_group": "Fd-3m", "origin_choice": 2, "cell": {"a": 13.063}, "sites": [["K", "16c", 0, 0, 0], ["Cd", "8b", 0.375, 0.375, 0.375], ["C", "32e", 0.2767, 0.2767, 0.2767], ["N", "32e", 0.2249, 0.2249, 0.2249]]}}, "values": {"volume_Å3_per_atom": 27.07, "density_g_per_cm3": 1.64, "formation_energy_eV_per_atom": -0.074, "band_gap_eV": 6.12, "least_direct_gap_eV": 6.18, "magnetic_order": "none"}, "notes_on_the_results": {"notes": ["Relaxed K₂Cd(CN)₄: space group Fd-3m, 22 atoms in the primitive cell, 27.07 Å³ per atom, 1.64 g/cm³", "Neighbours: K has 6 N at 3.06 Å [KN₆ octahedron, angles 78 to 102°]. Cd has 4 C at 2.25 Å [CdC₄ tetrahedron]. C has 1 N at 1.17 Å and 1 Cd at 2.25 Å (N–C–Cd 180°). N has 1 C at 1.17 Å and 3 K at 3.06 Å.", "Formation energy: −0.074 eV per atom, from bcc K (space group Im-3m), hcp Cd (space group P6_3/mmc), graphite (space group P6_3/mmc) and N₂ molecules.", "Magnetism: no moments survive from a start with parallel spins.", "Band gap (revPBE): 6.12 eV, indirect, from X to Γ. The least direct gap is 6.18 eV, at Γ."]}, "run_times": {"this_calculation": ["The learned potential PET-MAD, first guess at the structure, which DFT may not use (22 atoms): 13 s on 4 vCPUs (AMD EPYC).", "revPBE single point, 2 runs (22 atoms): 36 s (16 k-points, spin-polarised) and 39 s (4×4×4 k-mesh) on 4 vCPUs (Intel Xeon).", "revPBE relaxation (22 atoms, 16 k-points, 6 steps): 44 s on 4 vCPUs (Intel Xeon).", "revPBE single point with band energies, 2 runs (22 atoms, 16 k-points): 12 s (bands at 22 k-points) and 15 s (bands at 18 k-points) on 4 vCPUs (Intel Xeon).", "Together these used 11 vCPU-minutes."]}}